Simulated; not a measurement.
{"material": "Hg₀.₃₁₂₅Zn₀.₄₃₇₅Mg₀.₂₅S/AlAs₀.₁₈₇₅P₀.₅₆₂₅Sb₀.₂₅ on In₀.₅₆₂₅Ga₀.₄₃₇₅P(110)", "family": "junctions between semiconductors of different families", "design": {"substrate": "In0.5625Ga0.4375P", "face": "110", "first": "Hg0.3125Zn0.4375Mg0.25S", "second": "AlAs0.1875P0.5625Sb0.25"}, "junction": "Hg₀.₃₁₂₅Zn₀.₄₃₇₅Mg₀.₂₅S/AlAs₀.₁₈₇₅P₀.₅₆₂₅Sb₀.₂₅ on In₀.₅₆₂₅Ga₀.₄₃₇₅P(110)", "substrate": "In0.5625Ga0.4375P", "face": "110", "method": "VASP. Each layer is strained to the substrate's lattice and relaxed in r²SCAN+rVV10. Its band edges are HSE06's, plus the shift that spin–orbit coupling gives the valence edge in r²SCAN. A superlattice of the two, relaxed in r²SCAN, lines them up. An alloy's conduction edge is the centre of its lowest unfolded valley. Its valence edge comes from the centre of its cell's three top levels, split again by the standard three-band formula, with its parents' calculated splitting under this strain and the cell's own strength of spin–orbit coupling.", "check_against_measurements": {"summary": "Against 14 measured junctions between families, the barrier for holes missed by 0.38 eV on average and by up to 0.75. Ten have germanium or its tin alloy as one side, six of them from one laboratory, and all ten steps came out too large in size. Only two join a III–V to a II–VI, and both came out about 0.2 eV too small. The other two, with silicon and copper chloride, came out 0.6 eV too small, and silicon-rich layers were left out of these rules after that was seen. Ten were measured on (001), where the offset depends on the interface's make-up, and all were calculated on (110). Barriers for electrons missed by 0.34 on average, their changes were no better than predicting none, and the gaps weren't scored.", "properties": {"barrier for holes": {"bar": "missed, with values 0.38 eV off on average against a bar of 0.34, though its error in a change is 0.17 where predicting no change has 0.49", "least_change_taken_as_resolved": "0.65 eV"}}, "failed": {"barrier for electrons": "an error in a change of 0.34 eV, against a bar of 0.17 and 0.33 for predicting no change"}}, "limits": "The atoms are at rest and the interfaces abrupt. Each layer is taken as coherent and uniform, whether or not it could be grown so. This method's gaps are mostly too small, by up to about 0.3 eV in cubic III–V compounds, 0.5 in cubic II–VI ones and 0.9 in ZnO, so it can close a narrow gap that is really open. Real interfaces between families mix and dope each other, which is left out. Against the centre of the top levels in cells of 256 atoms, in r²SCAN without spin–orbit coupling, an alloy's valence edge was mostly within 0.04 eV, but up to 0.12 too low in alloys of very unlike anions, whose highest, partly localised level lay up to 0.18 above it. The small cell also mixes the valleys, so the conduction edge can lie 0.3 eV above the cell's lowest level, and is then uncertain by about 0.1.", "definition": "A barrier is the step in energy that a carrier meets in passing from the first layer into the second, as the mean of the superlattice's two interfaces. For electrons it is the second layer's conduction edge less the first's, and for holes the first layer's valence edge less the second's.", "barriers_eV": {"HSE06": {"electrons": 0.584, "holes": -1.054}, "HSE06 with spin–orbit coupling": {"electrons": 0.584, "holes": -1.152}}, "alignment_as_calculated": "of type II, with electrons in the first layer and holes in the second, whose edges lie 0.98 eV apart, though its smaller barrier is near enough to zero for the method's error to change the type", "first_layer": {"material": "Hg0.3125Zn0.4375Mg0.25S", "cell": "one special quasirandom structure of 32 atoms", "unstrained_a_by_Vegards_law_A": 5.608, "mean_strain_in_plane_percent": 1.43, "strain_along_growth_axis_percent": -1.45, "mean_tensile_stress_in_plane_GPa": 1.7, "mean_bond_lengths_A": {"Hg–S": 2.556, "Mg–S": 2.453, "Zn–S": 2.359}, "band_gap_eV": {"HSE06": 2.144, "HSE06 with spin–orbit coupling": 2.137}, "HSE06_valleys_above_conduction_edge_eV": {"Γ": [0.0], "L": [1.56, 1.41, 1.47, 1.54], "X": [2.01, 2.01, 1.96], "Δ": [2.12, 2.13, 2.06]}, "splitting_of_top_two_valence_bands_from_its_parents_under_this_strain_eV": 0.098, "small_cells_own_highest_level_above_the_valence_edge_eV": 0.041, "structure_before_relaxing": {"cell_A": [[8.044, 0.0, 0.0], [0.0, 11.376, 0.0], [0.0, 0.0, 7.864]], "symbols": ["Mg", "S", "Hg", "S", "Zn", "S", "Zn", "S", "Hg", "S", "Mg", "S", "Hg", "S", "Hg", "S", "Zn", "S", "Mg", "S", "Zn", "S", "Zn", "S", "Hg", "S", "Mg", "S", "Zn", "S", "Zn", "S"], "positions_A": [[0.0, 0.0, 0.983], [0.0, 1.422, 2.949], [2.011, 2.844, 2.949], [2.011, 4.266, 0.983], [0.0, 0.0, 4.915], [0.0, 1.422, 6.881], [2.011, 2.844, 6.881], [2.011, 4.266, 4.915], [0.0, 5.688, 0.983], [0.0, 7.11, 2.949], [2.011, 8.532, 2.949], [2.011, 9.954, 0.983], [0.0, 5.688, 4.915], [0.0, 7.11, 6.881], [2.011, 8.532, 6.881], [2.011, 9.954, 4.915], [4.022, 0.0, 0.983], [4.022, 1.422, 2.949], [6.033, 2.844, 2.949], [6.033, 4.266, 0.983], [4.022, 0.0, 4.915], [4.022, 1.422, 6.881], [6.033, 2.844, 6.881], [6.033, 4.266, 4.915], [4.022, 5.688, 0.983], [4.022, 7.11, 2.949], [6.033, 8.532, 2.949], [6.033, 9.954, 0.983], [4.022, 5.688, 4.915], [4.022, 7.11, 6.881], [6.033, 8.532, 6.881], [6.033, 9.954, 4.915]]}, "structure_after_relaxing": {"cell_A": [[8.044, 0.0, 0.0], [0.0, 11.376, 0.0], [0.0, 0.0, 7.816]], "symbols": ["Mg", "S", "Hg", "S", "Zn", "S", "Zn", "S", "Hg", "S", "Mg", "S", "Hg", "S", "Hg", "S", "Zn", "S", "Mg", "S", "Zn", "S", "Zn", "S", "Hg", "S", "Mg", "S", "Zn", "S", "Zn", "S"], "positions_A": [[-0.038, -0.011, 0.917], [-0.079, 1.306, 2.978], [2.059, 2.699, 2.976], [2.006, 4.138, 0.86], [-0.027, 0.024, 4.92], [-0.002, 1.491, 6.762], [2.038, 2.747, 6.804], [2.147, 4.27, 5.01], [-0.039, 5.656, 0.949], [-0.006, 7.272, 2.934], [2.052, 8.589, 2.979], [2.077, 10.107, 1.051], [-0.03, 5.601, 4.897], [-0.14, 7.3, 6.822], [2.058, 8.586, 6.814], [2.012, 10.195, 4.829], [4.042, -0.003, 0.925], [4.134, 1.236, 2.925], [6.028, 2.755, 2.969], [6.029, 4.046, 0.919], [4.047, 0.014, 4.924], [4.019, 1.409, 6.833], [6.003, 2.743, 6.802], [5.888, 4.185, 4.942], [4.047, 5.67, 0.967], [4.022, 7.115, 3.079], [5.986, 8.602, 2.962], [5.948, 9.982, 0.911], [4.052, 5.66, 4.922], [4.168, 7.162, 6.717], [5.999, 8.643, 6.805], [6.028, 10.073, 4.949]]}}, "second_layer": {"material": "AlAs0.1875P0.5625Sb0.25", "cell": "one special quasirandom structure of 32 atoms", "unstrained_a_by_Vegards_law_A": 5.677, "mean_strain_in_plane_percent": 0.19, "strain_along_growth_axis_percent": -0.3, "mean_tensile_stress_in_plane_GPa": 0.5, "mean_bond_lengths_A": {"Al–As": 2.47, "Al–P": 2.395, "Al–Sb": 2.609}, "band_gap_eV": {"HSE06": 1.675, "HSE06 with spin–orbit coupling": 1.569}, "HSE06_valleys_above_conduction_edge_eV": {"X": [0.04, 0.06, 0.0], "Δ": [0.17, 0.18, 0.13], "L": [0.89, 0.91, 0.94, 0.98], "Γ": [1.15]}, "splitting_of_top_two_valence_bands_from_its_parents_under_this_strain_eV": 0.016, "small_cells_own_highest_level_above_the_valence_edge_eV": 0.262, "structure_before_relaxing": {"cell_A": [[8.044, 0.0, 0.0], [0.0, 11.376, 0.0], [0.0, 0.0, 8.019]], "symbols": ["Al", "As", "Al", "P", "Al", "P", "Al", "As", "Al", "As", "Al", "P", "Al", "Sb", "Al", "P", "Al", "P", "Al", "Sb", "Al", "P", "Al", "Sb", "Al", "P", "Al", "P", "Al", "P", "Al", "Sb"], "positions_A": [[0.0, 0.0, 1.002], [0.0, 1.422, 3.007], [2.011, 2.844, 3.007], [2.011, 4.266, 1.002], [0.0, 0.0, 5.012], [0.0, 1.422, 7.017], [2.011, 2.844, 7.017], [2.011, 4.266, 5.012], [0.0, 5.688, 1.002], [0.0, 7.11, 3.007], [2.011, 8.532, 3.007], [2.011, 9.954, 1.002], [0.0, 5.688, 5.012], [0.0, 7.11, 7.017], [2.011, 8.532, 7.017], [2.011, 9.954, 5.012], [4.022, 0.0, 1.002], [4.022, 1.422, 3.007], [6.033, 2.844, 3.007], [6.033, 4.266, 1.002], [4.022, 0.0, 5.012], [4.022, 1.422, 7.017], [6.033, 2.844, 7.017], [6.033, 4.266, 5.012], [4.022, 5.688, 1.002], [4.022, 7.11, 3.007], [6.033, 8.532, 3.007], [6.033, 9.954, 1.002], [4.022, 5.688, 5.012], [4.022, 7.11, 7.017], [6.033, 8.532, 7.017], [6.033, 9.954, 5.012]]}, "structure_after_relaxing": {"cell_A": [[8.044, 0.0, 0.0], [0.0, 11.376, 0.0], [0.0, 0.0, 8.004]], "symbols": ["Al", "As", "Al", "P", "Al", "P", "Al", "As", "Al", "As", "Al", "P", "Al", "Sb", "Al", "P", "Al", "P", "Al", "Sb", "Al", "P", "Al", "Sb", "Al", "P", "Al", "P", "Al", "P", "Al", "Sb"], "positions_A": [[0.023, -0.079, 0.962], [0.071, 1.371, 2.972], [2.079, 2.841, 2.941], [2.067, 4.223, 1.009], [0.168, 0.043, 5.05], [0.075, 1.369, 7.04], [2.026, 2.822, 7.067], [2.064, 4.226, 4.996], [0.173, 5.609, 1.098], [0.062, 7.179, 2.961], [2.061, 8.639, 2.989], [2.043, 9.997, 1.008], [0.107, 5.68, 4.89], [0.043, 7.162, 7.027], [2.138, 8.71, 7.008], [2.056, 9.992, 4.991], [3.991, -0.007, 1.012], [3.947, 1.364, 2.969], [5.967, 2.591, 3.0], [5.994, 4.239, 1.006], [3.87, 0.118, 4.994], [3.959, 1.373, 7.037], [6.034, 2.582, 7.006], [5.992, 4.235, 4.997], [3.86, 5.787, 0.999], [3.955, 7.17, 2.969], [5.98, 8.473, 2.858], [5.991, 10.002, 1.017], [3.921, 5.854, 5.004], [3.936, 7.165, 7.036], [5.866, 8.539, 7.158], [6.007, 9.994, 4.995]]}}, "superlattice_before_relaxing": {"cell_A": [[8.044, 0.0, 0.0], [0.0, 11.376, 0.0], [0.0, 0.0, 31.64]], "symbols": ["Mg", "S", "Hg", "S", "Zn", "S", "Zn", "S", "Hg", "S", "Mg", "S", "Hg", "S", "Hg", "S", "Zn", "S", "Mg", "S", "Zn", "S", "Zn", "S", "Hg", "S", "Mg", "S", "Zn", "S", "Zn", "S", "Mg", "S", "Hg", "S", "Zn", "S", "Zn", "S", "Hg", "S", "Mg", "S", "Hg", "S", "Hg", "S", "Zn", "S", "Mg", "S", "Zn", "S", "Zn", "S", "Hg", "S", "Mg", "S", "Zn", "S", "Zn", "S", "Al", "As", "Al", "P", "Al", "P", "Al", "As", "Al", "As", "Al", "P", "Al", "Sb", "Al", "P", "Al", "P", "Al", "Sb", "Al", "P", "Al", "Sb", "Al", "P", "Al", "P", "Al", "P", "Al", "Sb", "Al", "As", "Al", "P", "Al", "P", "Al", "As", "Al", "As", "Al", "P", "Al", "Sb", "Al", "P", "Al", "P", "Al", "Sb", "Al", "P", "Al", "Sb", "Al", "P", "Al", "P", "Al", "P", "Al", "Sb"], "positions_A": [[8.006, 11.365, 0.917], [7.965, 1.306, 2.978], [2.059, 2.699, 2.976], [2.006, 4.138, 0.86], [8.017, 0.024, 4.92], [8.042, 1.491, 6.762], [2.038, 2.747, 6.804], [2.147, 4.27, 5.01], [8.005, 5.656, 0.949], [8.038, 7.272, 2.934], [2.052, 8.589, 2.979], [2.077, 10.107, 1.051], [8.015, 5.601, 4.897], [7.904, 7.3, 6.822], [2.058, 8.586, 6.814], [2.012, 10.195, 4.829], [4.042, 11.373, 0.925], [4.134, 1.236, 2.925], [6.028, 2.755, 2.969], [6.029, 4.046, 0.919], [4.047, 0.014, 4.924], [4.019, 1.409, 6.833], [6.003, 2.743, 6.802], [5.888, 4.185, 4.942], [4.047, 5.67, 0.967], [4.022, 7.115, 3.079], [5.986, 8.602, 2.962], [5.948, 9.982, 0.911], [4.052, 5.66, 4.922], [4.168, 7.162, 6.717], [5.999, 8.643, 6.805], [6.028, 10.073, 4.949], [8.006, 11.365, 8.733], [7.965, 1.306, 10.794], [2.059, 2.699, 10.791], [2.006, 4.138, 8.675], [8.017, 0.024, 12.736], [8.042, 1.491, 14.578], [2.038, 2.747, 14.62], [2.147, 4.27, 12.826], [8.005, 5.656, 8.764], [8.038, 7.272, 10.75], [2.052, 8.589, 10.795], [2.077, 10.107, 8.867], [8.015, 5.601, 12.712], [7.904, 7.3, 14.637], [2.058, 8.586, 14.63], [2.012, 10.195, 12.645], [4.042, 11.373, 8.74], [4.134, 1.236, 10.741], [6.028, 2.755, 10.785], [6.029, 4.046, 8.735], [4.047, 0.014, 12.74], [4.019, 1.409, 14.648], [6.003, 2.743, 14.618], [5.888, 4.185, 12.757], [4.047, 5.67, 8.783], [4.022, 7.115, 10.894], [5.986, 8.602, 10.778], [5.948, 9.982, 8.726], [4.052, 5.66, 12.738], [4.168, 7.162, 14.533], [5.999, 8.643, 14.621], [6.028, 10.073, 12.765], [0.023, 11.297, 16.594], [0.071, 1.371, 18.604], [2.079, 2.841, 18.572], [2.067, 4.223, 16.64], [0.168, 0.043, 20.681], [0.075, 1.369, 22.672], [2.026, 2.822, 22.699], [2.064, 4.226, 20.627], [0.173, 5.609, 16.729], [0.062, 7.179, 18.593], [2.061, 8.639, 18.62], [2.043, 9.997, 16.64], [0.107, 5.68, 20.522], [0.043, 7.162, 22.659], [2.138, 8.71, 22.64], [2.056, 9.992, 20.622], [3.991, 11.369, 16.643], [3.947, 1.364, 18.601], [5.967, 2.591, 18.631], [5.994, 4.239, 16.637], [3.87, 0.118, 20.625], [3.959, 1.373, 22.668], [6.034, 2.582, 22.638], [5.992, 4.235, 20.628], [3.86, 5.787, 16.63], [3.955, 7.17, 18.6], [5.98, 8.473, 18.49], [5.991, 10.002, 16.649], [3.921, 5.854, 20.636], [3.936, 7.165, 22.668], [5.866, 8.539, 22.789], [6.007, 9.994, 20.627], [0.023, 11.297, 24.598], [0.071, 1.371, 26.608], [2.079, 2.841, 26.576], [2.067, 4.223, 24.644], [0.168, 0.043, 28.685], [0.075, 1.369, 30.676], [2.026, 2.822, 30.703], [2.064, 4.226, 28.631], [0.173, 5.609, 24.734], [0.062, 7.179, 26.597], [2.061, 8.639, 26.625], [2.043, 9.997, 24.644], [0.107, 5.68, 28.526], [0.043, 7.162, 30.663], [2.138, 8.71, 30.644], [2.056, 9.992, 28.626], [3.991, 11.369, 24.647], [3.947, 1.364, 26.605], [5.967, 2.591, 26.635], [5.994, 4.239, 24.641], [3.87, 0.118, 28.63], [3.959, 1.373, 30.672], [6.034, 2.582, 30.642], [5.992, 4.235, 28.632], [3.86, 5.787, 24.634], [3.955, 7.17, 26.605], [5.98, 8.473, 26.494], [5.991, 10.002, 24.653], [3.921, 5.854, 28.64], [3.936, 7.165, 30.672], [5.866, 8.539, 30.793], [6.007, 9.994, 28.631]]}, "superlattice_after_relaxing": {"cell_A": [[8.044, 0.0, 0.0], [0.0, 11.376, 0.0], [0.0, 0.0, 31.64]], "symbols": ["Mg", "S", "Hg", "S", "Zn", "S", "Zn", "S", "Hg", "S", "Mg", "S", "Hg", "S", "Hg", "S", "Zn", "S", "Mg", "S", "Zn", "S", "Zn", "S", "Hg", "S", "Mg", "S", "Zn", "S", "Zn", "S", "Mg", "S", "Hg", "S", "Zn", "S", "Zn", "S", "Hg", "S", "Mg", "S", "Hg", "S", "Hg", "S", "Zn", "S", "Mg", "S", "Zn", "S", "Zn", "S", "Hg", "S", "Mg", "S", "Zn", "S", "Zn", "S", "Al", "As", "Al", "P", "Al", "P", "Al", "As", "Al", "As", "Al", "P", "Al", "Sb", "Al", "P", "Al", "P", "Al", "Sb", "Al", "P", "Al", "Sb", "Al", "P", "Al", "P", "Al", "P", "Al", "Sb", "Al", "As", "Al", "P", "Al", "P", "Al", "As", "Al", "As", "Al", "P", "Al", "Sb", "Al", "P", "Al", "P", "Al", "Sb", "Al", "P", "Al", "Sb", "Al", "P", "Al", "P", "Al", "P", "Al", "Sb"], "positions_A": [[8.044, 11.263, 0.908], [7.954, 1.139, 3.006], [2.056, 2.526, 3.01], [2.056, 4.04, 0.936], [8.018, -0.145, 4.956], [8.048, 1.314, 6.804], [2.041, 2.585, 6.839], [2.146, 4.1, 5.041], [7.999, 5.581, 0.865], [8.04, 7.12, 3.006], [2.057, 8.403, 2.951], [2.118, 9.932, 0.929], [8.017, 5.445, 4.935], [7.902, 7.128, 6.884], [2.048, 8.421, 6.803], [2.009, 10.017, 4.801], [4.009, 11.4, 0.851], [4.12, 1.055, 2.964], [5.998, 2.585, 3.026], [5.952, 3.97, 1.042], [4.042, -0.17, 4.965], [4.018, 1.23, 6.87], [6.003, 2.572, 6.822], [5.888, 4.021, 4.978], [4.001, 5.784, 0.704], [4.022, 6.943, 3.08], [5.985, 8.41, 3.038], [5.918, 9.901, 0.997], [4.05, 5.505, 4.937], [4.164, 6.992, 6.758], [5.999, 8.475, 6.857], [6.028, 9.905, 4.996], [8.028, 11.208, 8.785], [7.955, 1.135, 10.866], [2.053, 2.527, 10.84], [2.012, 3.968, 8.723], [8.03, -0.168, 12.805], [8.069, 1.332, 14.679], [2.041, 2.811, 14.808], [2.143, 4.12, 12.859], [8.01, 5.489, 8.831], [8.041, 7.109, 10.813], [2.046, 8.429, 10.819], [2.08, 9.928, 8.884], [8.008, 5.452, 12.785], [7.959, 7.145, 14.74], [2.056, 8.676, 14.911], [2.01, 9.997, 12.686], [4.045, 11.195, 8.784], [4.125, 1.055, 10.792], [6.009, 2.575, 10.762], [6.025, 3.885, 8.744], [4.034, -0.183, 12.784], [3.987, 1.301, 14.68], [5.999, 2.659, 14.583], [5.876, 4.045, 12.678], [4.045, 5.523, 8.853], [4.024, 6.972, 10.969], [5.997, 8.439, 10.821], [5.965, 9.821, 8.777], [4.042, 5.528, 12.831], [4.111, 7.036, 14.682], [6.007, 8.566, 14.777], [6.03, 9.89, 12.819], [-0.033, 11.42, 16.631], [0.064, 1.534, 18.592], [2.061, 3.02, 18.522], [2.025, 4.385, 16.583], [0.168, 0.185, 20.653], [0.073, 1.518, 22.635], [2.028, 2.963, 22.663], [2.067, 4.369, 20.597], [0.126, 5.799, 16.577], [0.062, 7.308, 18.5], [2.057, 8.767, 18.672], [2.019, 10.214, 16.804], [0.111, 5.815, 20.441], [0.04, 7.307, 22.58], [2.137, 8.854, 22.639], [2.063, 10.142, 20.641], [4.041, 11.45, 16.661], [3.949, 1.535, 18.55], [5.976, 2.757, 18.596], [6.031, 4.308, 16.533], [3.876, 0.276, 20.579], [3.964, 1.521, 22.629], [6.036, 2.736, 22.629], [5.99, 4.385, 20.609], [3.908, 5.822, 16.643], [3.958, 7.298, 18.557], [5.984, 8.604, 18.457], [6.009, 10.072, 16.592], [3.922, 5.998, 20.594], [3.938, 7.315, 22.618], [5.867, 8.689, 22.747], [6.006, 10.139, 20.584], [0.023, 11.452, 24.558], [0.071, 1.53, 26.555], [2.081, 2.992, 26.54], [2.073, 4.369, 24.601], [0.162, 0.232, 28.638], [0.052, 1.516, 30.617], [2.025, 2.85, 30.639], [2.075, 4.359, 28.607], [0.178, 5.754, 24.657], [0.071, 7.316, 26.526], [2.061, 8.79, 26.595], [2.044, 10.153, 24.628], [0.113, 5.794, 28.434], [0.025, 7.338, 30.521], [2.151, 8.827, 30.564], [2.051, 10.161, 28.593], [3.999, 11.52, 24.609], [3.951, 1.519, 26.564], [5.97, 2.748, 26.675], [6.0, 4.381, 24.656], [3.885, 0.278, 28.587], [3.99, 1.482, 30.636], [6.035, 2.733, 30.762], [5.995, 4.372, 28.718], [3.866, 5.929, 24.567], [3.957, 7.322, 26.517], [5.988, 8.612, 26.447], [5.996, 10.147, 24.614], [3.933, 5.975, 28.503], [3.973, 7.348, 30.456], [5.87, 8.686, 30.703], [6.021, 10.163, 28.568]]}, "run_times": ["r²SCAN+rVV10 relaxation of a strained layer in VASP, 2 runs (32 atoms): 1,221 to 4,008 s each on 16 vCPUs (AMD EPYC).", "r²SCAN and HSE06 levels of a strained layer in VASP, 2 runs (32 atoms): 528 to 1,227 s each on 16 vCPUs (AMD EPYC).", "r²SCAN levels of a strained layer, without and with spin–orbit coupling, in VASP, 2 runs (32 atoms): 288 to 957 s each on 16 vCPUs (AMD EPYC).", "r²SCAN relaxation of the superlattice in VASP (128 atoms): 3,023 s on 60 vCPUs (AMD EPYC)."]}